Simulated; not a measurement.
{"formula": "Ba(PF6)2", "space_group": "P-4m2", "property": "orbital make-up of the electronic states", "method": {"name": "r²SCAN+rVV10, with Löwdin's projections of the states", "program": "our DFT code", "known_error": "In our tests on 61 crystals, our DFT code and VASP agreed within 0.05 eV on a centre and 1 point on a share nine times in ten, but another choice of orbitals often changes a share by 10 to 60% of itself, and typically moves a centre by 0.1 eV, or by 0.3 for an early metal's d and 0.7 for a metal's p."}, "notes": ["Our DFT code projects the states on free atoms' orbitals, made orthogonal by Löwdin's method, and our own script averages over energy, so counts and shares are approximate.", "A shell's centre is the mean energy of the middle 80% of its filled states, over all its element's atoms, and its marks are the means around their 10% and 90% points. Its count includes its share of the bonds, so a formally empty shell has one too.", "What a shell has below the lowest energy that is counted, as in the 2s bands of N, O and F, is left out, so its count can be short.", "Energies are from the valence-band top, and states are counted down to −12 eV, or −17 for Ba 5p. A shell may have gaps between its marks, so its centre is a mean and needn't be a level. Weight in a distant band can pull a mark far out, and the centre too.", "The shares of the highest filled and the lowest empty state are means over any states that are degenerate with them. Those within 0.3 eV can differ, since a flatter band nearby can outweigh that state.", "The empty d shell of Ba is projected on for the shares, and not for the counts.", "The d shell of Ba is wide enough to take in part of the neighbours' states, so its weight in the filled states can be too high.", "These states are calculated without spin–orbit coupling, which would split Ba 5p.", "The remaining notes are on the crystal's structure and ground state.", "The gap of a halide in r²SCAN+rVV10 is typically 25 to 35% too narrow, by our tests."], "caution": "Some of these results are doubtful; see the notes after them.", "structure": {"cell": {"a": 5.858, "c": 6.434}, "sites": [["Ba", "1a", 0, 0, 0], ["P", "2g", 0, 0.5, 0.2886], ["F", "2g", 0, 0.5, 0.0287], ["F", "2g", 0, 0.5, 0.5317], ["F", "8l", 0.1943, 0.3035, 0.278]], "relaxed_in": "r²SCAN+rVV10", "starting_structure": "a calculated one, made by putting other elements into a structure from the Materials Project or the Crystallography Open Database and relaxing it with the learned potential PET-OMat"}, "values": {"filled_shells": {"Ba 5p": {"electrons_per_atom": 6.0, "centre_eV": -8.68, "lower_mark_eV": -8.8, "upper_mark_eV": -7.0}, "P 3p": {"electrons_per_atom": 0.8, "centre_eV": -5.22, "lower_mark_eV": -5.4, "upper_mark_eV": -4.9}, "F 2p": {"electrons_per_atom": 5.6, "centre_eV": -2.15, "lower_mark_eV": -5.5, "upper_mark_eV": -0.2}}, "shares_within_0.3_eV_of_the_valence_band_top_percent": {"F 2p": 99}, "shares_within_0.3_eV_of_the_conduction_band_bottom_percent": {"F 2p": 10, "Ba 5d": 4, "the rest": 86}, "shares_of_the_highest_filled_state_percent": {"F 2p": 99}, "shares_of_the_lowest_empty_state_percent": {"F 2p": 9, "Ba 5d": 3, "the rest": 89}}, "ground_state": {"method": "r²SCAN+rVV10", "program": "our DFT code", "energy_above_hull_meV_per_atom": 17, "magnetic_order": "none"}, "notes_on_the_results": {"notes": ["The highest energy at which Ba 5p holds most of the states is −8.60 eV, and the next band begins 0.15 eV above that.", "The rest of the states lies in shells that aren't named, such as most elements' outer s, or in no orbital, as between the atoms. At the conduction-band bottom it is so large that the named shells are a poor description. Most metals' empty p shells aren't projected on, so their neighbours' counts and shares take in part of that weight.", "The remaining notes are on the crystal's structure and ground state.", "The crystal's relaxation moved far from the starting structure.", "The crystal lies 17 meV per atom above another structure of this formula, one built by analogy with a form of BaSb₂F₁₂, in space group P1."]}, "run_times": {"this_property": ["Our DFT code, r²SCAN+rVV10 single point with density of states, 2 runs (15 atoms, 100 k-points, 900-point k-mesh for the density of states): 23 s each on 16 vCPUs (AMD EPYC).", "Of these, the runs added for the analysis of the shells (methods run: r²SCAN+rVV10) used 6.1 vCPU-minutes.", "Of these, the runs added for the analysis of the band edges (methods run: r²SCAN+rVV10) used 6.1 vCPU-minutes.", "A calculation may also rest on runs that weren't added for it."]}}